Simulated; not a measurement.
{"formula": "CoMnTeO6", "space_group": "P4_2nm", "property": "magnetic ordering temperature, exchange couplings and magnons", "method": {"name": "r²SCAN+U (U = 2.3 eV on Co and 1.7 eV on Mn) fit to collinear orders' energies, with a classical Monte Carlo", "program": "The DFT code and UppASD 6.0.2", "known_error": "On oxides and fluorides with a U it was mostly too low, and came within a quarter of the measured ordering temperature for 7 of 9 in our first test but only 1 of 11 in a second, where it gave 0.1 to 2 times the measured one, and it was far too high for a ferromagnetic iodide."}, "notes": ["The couplings are from the energies of collinear orders, with the relaxed crystal held. 22 runs were made, in cells of up to 36 atoms. The k-meshes have 60 to 100 points.", "The Curie–Weiss temperature is much rougher than an ordering temperature, and can have the wrong sign where couplings compete.", "A coupling's neighbours are the number of such pairs that an atom of its first site has, on average.", "With the same couplings, quantum spins S would have mean-field and Curie–Weiss temperatures (S + 1)/S times as large as these classical ones.", "With a U the couplings and magnons may still be too strong. Classical spins order too low, which can hide that in the temperature.", "The values leave out spin–orbit coupling.", "The remaining notes are on the crystal's structure and ground state.", "In our tests on oxides, the gap in r²SCAN with a U missed measured ones by 0.5 eV on average, and was about as often too wide as too narrow.", "r²SCAN+U can choose the wrong magnetic order, or give one to a crystal that really has none."], "caution": "The crystal's structure or ground state is in some doubt; see the notes after the results.", "structure": {"cell": {"a": 4.555, "c": 9.032}, "sites": [["Co", "2a", 0, 0, 0], ["Mn", "2a", 0, 0, 0.3306], ["Te", "2a", 0, 0, 0.6674], ["O", "4c", 0.2012, 0.2012, 0.8258], ["O", "4c", 0.1997, 0.1997, 0.1737], ["O", "4c", 0.1871, 0.1871, 0.4979]], "relaxed_in": "r²SCAN+U (U = 2.3 eV on Co and 1.7 eV on Mn)", "starting_structure": "a calculated one from the Alexandria database"}, "values": {"curie_temperature_K": 124, "mean_field_temperature_K": 162, "curie_weiss_temperature_K": 158, "model_keeps_the_order": true, "magnon_bandwidth_meV": 51, "spin_wave_stiffness_meV_Å2": 70, "exchange_stiffness_pJ_per_m": 1.8, "mean_spins_with_what_they_induce_μB": {"Co": 3.0, "Mn": 3.0}, "chief_couplings": [{"pair": "Co–Mn", "distance_Å": 2.99, "neighbours": 1, "J_meV": 7.12}, {"pair": "Co–Mn", "distance_Å": 3.57, "neighbours": 2, "J_meV": 5.69}, {"pair": "Co–Mn", "distance_Å": 3.57, "neighbours": 2, "J_meV": 5.54}, {"pair": "Co–Mn", "distance_Å": 5.45, "neighbours": 4, "J_meV": 1.4}, {"pair": "Co–Mn", "distance_Å": 6.05, "neighbours": 1, "J_meV": 2.95}, {"pair": "Co–Mn", "distance_Å": 7.1, "neighbours": 2, "J_meV": -0.11}, {"pair": "Mn–Mn", "distance_Å": 4.56, "neighbours": 4, "J_meV": 0.21}, {"pair": "Mn–Mn", "distance_Å": 5.55, "neighbours": 4, "J_meV": 1.39}, {"pair": "Mn–Mn", "distance_Å": 5.55, "neighbours": 4, "J_meV": 1.35}, {"pair": "Co–Co", "distance_Å": 5.55, "neighbours": 4, "J_meV": -0.58}, {"pair": "Co–Co", "distance_Å": 5.55, "neighbours": 4, "J_meV": -0.23}, {"pair": "Co–Co", "distance_Å": 6.44, "neighbours": 2, "J_meV": -1.4}]}, "ground_state": {"method": "r²SCAN+U", "program": "dft", "energy_above_hull_meV_per_atom": 0, "magnetic_order": "ferromagnetic"}, "notes_on_the_results": {"notes": ["They are fitted to E = −Σ J e·e over pairs of unit vectors, so a positive J favours parallel spins. There are 14 couplings, out to 7.1 Å, which take in those of longer bonds. Of the couplings, 2 are too small to tell from none, and taken as none. The fit has no separate term for 3 bonds within that reach, the shortest at 6.44 Å, so their couplings are either missing or taken in by others. The fit misses the energies by 0.15 meV per spin, where those energies span 38 meV per spin.", "All of one atom's couplings add up to: Co +31.9, Mn +49.7 meV.", "In the model this order is stable against every small turn, so no spiral, canting or other order lies lower.", "The magnons are from linear spin-wave theory without anisotropy. Their stiffness is the geometric mean of three principal values that run from 55 to 110 meV Å².", "The remaining notes are on the crystal's structure and ground state.", "The gap depends on the magnetic order: on the k-points of the final runs in r²SCAN+U, an order with opposed spins at +15.7 meV per Co or Mn atom has a gap about 0.5 eV wider than the given order's."]}, "run_times": {"this_property": ["r²SCAN+U single point, 5 runs (18 atoms, 100 k-points, spin-polarised): 21 to 46 s each on 4 vCPUs (AMD EPYC), summing to 2.7 min.", "r²SCAN+U single point, 17 runs (36 atoms, spin-polarised): from 17 s (75 k-points) to 64 s (60 k-points) on 16 vCPUs (AMD EPYC), summing to 8.8 min.", "UppASD, classical Heisenberg Monte Carlo temperature scan with the model's ground state and spin waves (4 spins and 46 couplings per cell, supercells of some thousands of spins): 16 s on 16 vCPUs (Intel Xeon).", "Together these used 2.6 vCPU-hours."]}}